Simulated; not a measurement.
{"formula": "LiAcBe2H8", "space_group": "P-3", "property": "effective masses", "method": {"name": "r²SCAN without spin–orbit coupling or phonons, as the bare bands' conductivity masses, averaged over each edge's carriers at 300 K", "program": "The DFT code and BoltzTraP2 26.3.1", "known_error": "In our tests against HSE06 with spin–orbit coupling, r²SCAN's mean masses were 8% off for the electrons of 12 semiconductors and 13% off for the holes of nine, which were mostly too light."}, "notes": ["A carrier's mass is the harmonic mean over directions.", "The distance to the next band is the least at one k-point, among the states within 0.1 eV of the edge.", "Spin–orbit coupling on its heavy atoms can change the masses markedly.", "Coordinates of k are in the reciprocal axes of the conventional cell.", "The remaining notes are on the crystal's structure and ground state.", "The gap in r²SCAN is typically 20 to 30% too narrow, by our tests."], "structure": {"cell": {"a": 4.604, "c": 6.828}, "sites": [["Li", "1a", 0, 0, 0], ["Ac", "1b", 0, 0, 0.5], ["Be", "2d", "1/3", "2/3", 0.2409], ["H", "2d", "1/3", "2/3", 0.4626], ["H", "6g", 0.0717, 0.3385, 0.1981]], "relaxed_in": "r²SCAN", "starting_structure": "a calculated one from the Alexandria database"}, "values": {"electron_mass_mₑ": 1.2, "electron_masses_by_direction_mₑ": {"in the ab plane": 1.0, "along c": 2.3}, "electron_density_of_states_mass_mₑ": 2.3, "effective_density_of_conduction_states_at_300_K_per_cm3": 8.6e+19, "conduction_bottom_at": "A", "distance_to_the_next_conduction_band_eV": 0.0, "hole_mass_mₑ": 1.4, "hole_masses_by_direction_mₑ": {"in the ab plane": 1.5, "along c": 1.3}, "hole_density_of_states_mass_mₑ": 4.9, "effective_density_of_valence_states_at_300_K_per_cm3": 2.7e+20, "valence_top_at": "near k = (0.16, 0.11, 0.44)", "distance_to_the_next_valence_band_eV": 0.0}, "ground_state": {"method": "r²SCAN", "program": "dft", "energy_above_hull_meV_per_atom": 13, "magnetic_order": "none"}, "notes_on_the_results": {"notes": ["Two bands meet at the conduction bottom, to within 5 meV."]}, "run_times": {"this_property": ["r²SCAN single point with band energies, 2 runs (12 atoms, 81 k-points): 7 s (bands at 78 k-points) and 7 s (bands at 1 k-point) on 4 vCPUs (Intel Xeon).", "r²SCAN single point with band energies, 4 runs (12 atoms, 81 k-points): from 4 s (bands at 264 k-points) to 9 s (bands at 320 k-points) on 16 vCPUs, summing to 26 s.", "BoltzTraP2, band interpolation and Boltzmann transport (12 atoms, 5 bands, 600 irreducible k-points): 7 s on 4 vCPUs (Intel Xeon).", "Together these used 8.3 vCPU-minutes."]}}